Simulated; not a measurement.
{"formula": "CdSnP2", "space_group": "I-42d", "property": "sound speeds, the Debye temperature, and rough estimates of the thermal conductivity", "method": {"name": "Christoffel's equation for sound, starting from the crystal as relaxed in optB88-vdW", "program": "VASP 6.6.1", "run_in": "optB88-vdW", "by_quantity": ["Debye temperature, longitudinal speed of sound, transverse speed of sound: optB88-vdW, from the elastic constants"], "in_general": "The elastic constants, from strained cells in the ground state's own method, give the speeds and the Debye temperature. Cahill's model gives the conductivity of a glass, and Slack's formula a rough one for the crystal, with no scattering calculated and the anharmonicity guessed from Poisson's ratio. In our test on 51 measured crystals, with r²SCAN's elastic constants, Slack's was typically off by a factor of 2.6, either way. The ground state's own program gives the stresses. Our own scripts fit the elastic constants to them, and apply the published formulas."}, "structure": {"cell": {"a": 5.97, "c": 11.704}, "sites": [["Cd", "4a", 0, 0, 0], ["Sn", "4b", 0, 0, 0.5], ["P", "8d", 0.2554, 0.25, 0.125]], "relaxed_in": "optB88-vdW", "starting_structure": "a calculated one from the Materials Project"}, "values": {"longitudinal_sound_speed_of_a_polycrystal_in_km/s": 4.52, "shear_sound_speed_of_a_polycrystal_in_km/s": 2.44, "Debye_mean_of_the_sound_speeds_in_km/s": 2.7, "highest_sound_speed_in_any_direction_in_km/s": 4.82, "lowest_sound_speed_in_any_direction_in_km/s": 1.93, "acoustic_impedance_of_a_polycrystal_in_MRayl": 21.1, "Debye_temperature_from_the_elastic_constants_in_K": 271, "least_lattice_thermal_conductivity_at_300_K_by_Cahill's_model_in_W/(m_K)": 0.56, "lattice_thermal_conductivity_at_300_K_by_Slack's_formula_in_W/(m_K)": 3.7}, "notes_on_the_results": {"notes": ["Sound, from the elastic constants by VASP's optB88-vdW: in a polycrystal 4.52 km/s lengthwise and 2.44 in shear, from a bulk modulus of 58.3 GPa, a shear modulus of 27.8 GPa and a density of 4.67 g/cm³. Its acoustic impedance is 21.1 MRayl.", "The three waves' speeds in km/s are 4.20, 2.85 and 2.82 along a; 4.16, 2.85 and 2.85 along c. Over all directions they range from 1.93 to 4.82.", "Debye temperature: 271 K, from a mean speed of 2.70 km/s, which is over the single crystal's directions and weights the slowest waves most.", "Cahill's model gives 0.56 W/(m K) at 300 K for the conductivity that its lattice would have as a glass, which is roughly the least that it could have.", "Slack's formula gives 3.7 W/(m K) at 300 K, for 8 atoms in the primitive cell and a Grüneisen parameter of 1.74, which is only guessed from Poisson's ratio, 0.29. No scattering of phonons was calculated."]}, "run_times": {"this_calculation": ["The learned potential PET-OMat, finite-difference Hessian to precondition DFT's relaxation, 4 runs (8 atoms): 9 to 10 s each on 4 vCPUs (AMD EPYC), summing to 39 s.", "VASP, optB88-vdW relaxation in a fixed cell for the elastic constants, 4 runs (8 atoms, 12×12×12 k-mesh): from 5.9 min (2 steps) to 27 min (3 steps) on 16 vCPUs (AMD EPYC), summing to 61 min.", "Together these used 16 vCPU-hours."]}}